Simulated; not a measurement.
{"formula": "Na4P2S6", "space_group": "C2/m", "property": "Seebeck coefficient against doping and temperature", "of": {"carriers": "holes"}, "method": {"name": "Boltzmann equation at a constant relaxation time, on HSE06's bands with spin–orbit coupling, as our own script fitted them to its levels and r²SCAN's", "program": "The DFT code and BoltzTraP2 26.3.1", "known_error": "In our only tests with gaps over 1 eV in r²SCAN, on three oxides and TiCoSb, whose gaps reach 2.2 eV, it fell short of all 14 measured coefficients, typically by a third."}, "notes": ["BoltzTraP2 interpolated the bands from 234 k-points that symmetry leaves distinct, and misses further points near the edges by about 1 meV.", "Each mass is that of one parabolic band with as many holes and the same conductivity or Seebeck coefficient.", "The values without an axis are for grains of all orientations side by side. In so low a symmetry the axes are the conductivity's principal ones, which are found anew at each doping and temperature.", "While one sign of carrier conducts, the coefficient depends on how the relaxation time changes with energy, and not on its length. The second set of values has scattering in proportion to the density of states, which in doped crystals missed measurements by more, nearly always falling short, and sometimes had the wrong sign.", "The highest power factor is sought among the dopings of 10¹⁷ to 10²¹ per cm³ that give the coefficient the carriers' own sign, and leave the Fermi level within 0.5 eV of the gap.", "Doping only moves the Fermi level in the static crystal's bands, which is crude at 10²¹ per cm³. Phonon drag and polarons are left out, and whether the crystal can be so doped or so heated isn't calculated.", "The remaining notes are on the crystal's structure and ground state.", "The gap in r²SCAN is typically 20 to 30% too narrow, by our tests."], "caution": "The crystal's structure or ground state is in some doubt; see the notes after the results.", "values": {"net_doping_per_cm3": [1e+18, 1e+19, 1e+20, 1e+21], "seebeck_coefficient_microvolt_per_K": {"300 K": [619, 421, 229, 73], "600 K": [701, 503, 306, 120], "900 K": [743, 545, 347, 156]}, "seebeck_coefficient_with_scattering_by_density_of_states_microvolt_per_K": {"300 K": [566, 368, 179, 55], "600 K": [656, 458, 263, 90], "900 K": [702, 504, 307, 117]}, "seebeck_coefficient_by_axis_microvolt_per_K": {"best conducting": {"300 K": [619, 421, 230, 70], "600 K": [697, 499, 302, 112], "900 K": [735, 537, 339, 144]}, "second": {"300 K": [613, 416, 230, 98], "600 K": [731, 533, 337, 151], "900 K": [774, 576, 378, 182]}, "third": {"300 K": [631, 432, 227, 12], "600 K": [663, 465, 266, 89], "900 K": [738, 540, 345, 192]}}, "conductivity_over_relaxation_time_1e18_per_ohm_m_s": {"300 K": [0.017, 0.17, 1.7, 14], "600 K": [0.015, 0.14, 1.4, 12], "900 K": [0.012, 0.12, 1.2, 11]}, "conductivity_over_relaxation_time_by_axis_1e18_per_ohm_m_s": {"best conducting": {"300 K": [0.039, 0.39, 3.8, 32], "600 K": [0.033, 0.33, 3.2, 27], "900 K": [0.027, 0.27, 2.6, 23]}, "second": {"300 K": [0.0084, 0.083, 0.81, 8.2], "600 K": [0.0079, 0.079, 0.8, 8.3], "900 K": [0.0077, 0.077, 0.77, 7.7]}, "third": {"300 K": [0.0039, 0.039, 0.39, 1.8], "600 K": [0.0029, 0.029, 0.28, 1.6], "900 K": [0.0022, 0.022, 0.21, 1.6]}}, "fermi_level_below_the_valence_band_top_eV": {"300 K": [-0.12, -0.06, 0.0, 0.12], "600 K": [-0.3, -0.19, -0.06, 0.1], "900 K": [-0.51, -0.33, -0.15, 0.06]}, "conductivity_mass_in_electron_masses": {"300 K": [1.7, 1.7, 1.7, 2.0], "600 K": [1.9, 1.9, 2.0, 2.3], "900 K": [2.3, 2.3, 2.3, 2.6]}, "seebeck_mass_in_electron_masses": {"300 K": [2.6, 2.6, 2.7, 2.5], "600 K": [2.5, 2.5, 2.5, 2.3], "900 K": [2.3, 2.3, 2.3, 2.1]}, "highest_power_factor_over_relaxation_time_1e10_W_per_m_K2_s": {"300 K": 10, "600 K": 20, "900 K": 26}, "doping_at_that_power_factor_per_cm3": {"300 K": 3e+20, "600 K": 5e+20, "900 K": 7e+20}, "seebeck_coefficient_at_that_power_factor_microvolt_per_K": {"300 K": 144, "600 K": 170, "900 K": 180}, "gap_of_these_bands_eV": 3.85}, "structure": {"cell": {"a": 6.747, "b": 11.214, "c": 7.53, "beta": 107.03}, "sites": [["Na", "4g", 0, 0.1627, 0], ["Na", "4h", 0, 0.3159, 0.5], ["P", "4i", 0.4457, 0, 0.8421], ["S", "4i", 0.2947, 0, 0.2426], ["S", "8j", 0.2232, 0.3488, 0.2314]], "relaxed_in": "r²SCAN", "starting_structure": "a calculated one from the Materials Project"}, "ground_state": {"method": "r²SCAN", "program": "dft", "energy_above_hull_meV_per_atom": 0, "magnetic_order": "none"}, "notes_on_the_results": {"notes": ["The bands are r²SCAN's, corrected by a fit to HSE06's own levels at 48 k-points. Near the edges the fit misses a point that is left out of it by about 3 meV, on average.", "The bands have a gap of 3.85 eV, against a gap of 3.19 eV in r²SCAN with spin–orbit coupling.", "Within 0.3 eV of their top, the valence bands have maxima at the zone-boundary point k = (0, 1, 0) (one valley). Here k is in the reciprocal axes of the conventional cell. Valleys with a barrier of under 15 meV between them count as one.", "The remaining notes are on the crystal's structure and ground state.", "Learned potentials relaxed some other structures of this formula and put them higher, and DFT didn't calculate them, so one may still be lower."]}, "run_times": {"this_property": ["r²SCAN+SOC single point with band energies, 7 runs (12 atoms, 32 k-points): from 6 s (bands at 5 k-points) to 26 s (bands at 109 k-points) on 16 vCPUs (AMD EPYC), summing to 87 s.", "Gaussian-process model of a hybrid's correction to the bands, 3 runs: 1 to 2 s each on 4 vCPUs, summing to 5 s.", "HSE06+SOC single point with band energies, 2 runs (12 atoms, 18 k-points, light settings): 70 s (bands at 18 k-points) and 80 s (bands at 22 k-points) on 16 vCPUs (AMD EPYC).", "BoltzTraP2, band interpolation and Boltzmann transport (12 atoms, 11 bands, 234 irreducible k-points): 7 s on 4 vCPUs (AMD EPYC).", "BoltzTraP2, band interpolation and search for valleys (12 atoms, 11 bands, 234 irreducible k-points): 3 s on 4 vCPUs (AMD EPYC).", "Together these used 64 vCPU-minutes."]}}